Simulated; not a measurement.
{"formula": "Mg2Pd3Ag", "space_group": "P4/mmm", "property": "Bader charges", "method": {"name": "r²SCAN, with Bader's analysis of the density", "program": "our DFT code", "known_error": "In our tests on over 100 crystals, our DFT code's and VASP's mean charges of an element differed by 0.01 e in the median, and by about 0.3 e at most, in perchlorates, where our DFT code's match a calculation with all the electrons."}, "notes": ["Sites are numbered by element in the order of the structure's list, and are given only where an element's atoms differ by 0.05 e or more.", "A Bader charge is not an oxidation state: in a salt it's usually smaller, and in an alloy it also counts how the atoms share the space.", "Our own script averages the atoms' charges, and gives any maximum of the density on a bond between two like atoms of a non-metal or metalloid to those atoms.", "Electrons between the atoms, as in an electride, count as an atom's unless the density has a maximum there."], "caution": "The crystal's structure or ground state is in some doubt; see the notes after the results.", "structure": {"cell": {"a": 3.066, "c": 10.038}, "sites": [["Mg", "2g", 0, 0, 0.1665], ["Pd", "1c", 0.5, 0.5, 0], ["Pd", "2h", 0.5, 0.5, 0.3218], ["Ag", "1b", 0, 0, 0.5]], "relaxed_in": "r²SCAN", "starting_structure": "a calculated one from the Alexandria database"}, "values": {"mean_charges_e": {"Mg": 1.58, "Pd": -1.07, "Ag": 0.05}, "charges_of_unlike_sites_e": {"Pd1": -1.46, "Pd2": -0.88}, "mean_basin_volumes_Å3": {"Mg": 5.4, "Pd": 22.4, "Ag": 16.4}}, "ground_state": {"method": "r²SCAN", "program": "our DFT code", "energy_above_hull_meV_per_atom": 16, "magnetic_order": "none"}, "notes_on_the_results": {"notes": ["The remaining notes are on the crystal's structure and ground state.", "Another structure of this formula, one from Alexandria in space group Cmmm, lies 15 meV per atom below the crystal."]}, "run_times": {"this_property": ["Our DFT code, r²SCAN single point with Bader charges (6 atoms, 972 k-points): 25 s on 4 vCPUs (Intel Xeon)."]}}